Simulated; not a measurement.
{"formula": "MgMn5Se6", "space_group": "C2/m", "property": "orbital make-up of the electronic states", "method": {"name": "r²SCAN, with Löwdin's projections of the states", "program": "our DFT code", "known_error": "In our tests on 61 crystals, our DFT code and VASP agreed within 0.05 eV on a centre and 1 point on a share nine times in ten, but another choice of orbitals often changes a share by 10 to 60% of itself, and typically moves a centre by 0.1 eV, or by 0.3 for an early metal's d and 0.7 for a metal's p."}, "notes": ["Our DFT code projects the states on free atoms' orbitals, made orthogonal by Löwdin's method, and our own script averages over energy, so counts and shares are approximate.", "A shell's centre is the mean energy of the middle 80% of its filled states, over all its element's atoms, and its marks are the means around their 10% and 90% points. Its count includes its share of the bonds, so a formally empty shell has one too.", "Energies are from the valence-band top, and states are counted down to −12 eV, or −17 for Se 4p. A shell may have gaps between its marks, so its centre is a mean and needn't be a level. Weight in a distant band can pull a mark far out, and the centre too.", "The shares of the highest filled and the lowest empty state are means over any states that are degenerate with them. Those within 0.3 eV can differ, since a flatter band nearby can outweigh that state.", "The rest of the states lies in shells that aren't named, such as most elements' outer s, or in no orbital, as between the atoms. At the lowest empty state it is so large that the named shells are a poor description. Most metals' empty p shells aren't projected on, so their neighbours' counts and shares take in part of that weight.", "These states are calculated without spin–orbit coupling, which would split Se 4p.", "The remaining notes are on the crystal's structure and ground state.", "r²SCAN can choose the wrong magnetic order, or give one to a crystal that really has none."], "caution": "The crystal's structure or ground state is in some doubt; see the notes after the results.", "structure": {"cell": {"a": 6.657, "b": 11.522, "c": 6.656, "beta": 109.42}, "sites": [["Mg", "2a", 0, 0, 0], ["Mn", "2d", 0, 0.5, 0.5], ["Mn", "4g", 0, 0.3337, 0], ["Mn", "4h", 0, 0.1671, 0.5], ["Se", "4i", 0.2509, 0, 0.7484], ["Se", "8j", 0.2496, 0.3327, 0.7501]], "relaxed_in": "r²SCAN", "starting_structure": "a calculated one from the Alexandria database"}, "values": {"filled_shells": {"Mn 3d": {"electrons_per_atom": 5.3, "centre_eV": -3.05, "lower_mark_eV": -4.3, "upper_mark_eV": -1.2}, "Se 4p": {"electrons_per_atom": 5.2, "centre_eV": -3.09, "lower_mark_eV": -5.1, "upper_mark_eV": -0.8}}, "shares_within_0.3_eV_of_the_valence_band_top_percent": {"Se 4p": 72, "Mn 3d": 25, "the rest": 3}, "shares_within_0.3_eV_of_the_conduction_band_bottom_percent": {"Mn 3d": 80, "Se 4p": 2, "the rest": 18}, "shares_of_the_highest_filled_state_percent": {"Se 4p": 76, "Mn 3d": 22, "the rest": 2}, "shares_of_the_lowest_empty_state_percent": {"Mn 3d": 53, "the rest": 46}}, "ground_state": {"method": "r²SCAN", "program": "our DFT code", "energy_above_hull_meV_per_atom": 39, "magnetic_order": "antiferromagnetic"}, "notes_on_the_results": {"notes": ["The remaining notes are on the crystal's structure and ground state.", "In its magnetic order, a distortion shifts atoms by up to 0.02 Å, which is averaged out in the structure that is given.", "Without a U, the gap in r²SCAN of a compound with moments on an open d shell can be several times too narrow."]}, "run_times": {"this_property": ["Our DFT code, r²SCAN single point with density of states (24 atoms, 48 k-points, 432-point k-mesh for the density of states, spin-polarised): 5.1 min on 16 vCPUs (AMD EPYC)."]}}